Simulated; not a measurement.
{"formula": "ZnBeSe2", "space_group": "R3m", "property": "band gap", "method": {"name": "HSE06, without phonons or spin–orbit coupling, but for the values that name the coupling", "program": "dft", "known_error": "In our tests on 150 semiconductors to which it gave 1 to 4 eV, HSE06 missed the measured gap by 0.3 eV on average, and was up to about 1 eV too narrow in ionic ones."}, "notes": ["The change that spin–orbit coupling makes to the gap is from HSE06 made self-consistent with it.", "In our tests on 16 gaps under 4 eV, HSE06 with the coupling was 0.2 eV narrower than measured on average, and it can be 1 eV narrower in an ionic crystal.", "Coordinates of k are in the reciprocal axes of the conventional cell."], "values": {"band_gap_eV": 3.35, "gap_type": "indirect", "valence_top_at": "Γ", "conduction_bottom_at": "zone-boundary point k = (0, 0.5, 1)", "least_direct_gap_eV": 3.4, "least_direct_gap_at": "Γ", "band_gap_with_spin_orbit_eV": 3.21, "least_direct_gap_with_spin_orbit_eV": 3.25}, "structure": {"cell": {"a": 3.831, "c": 18.848}, "sites": [["Zn", "3a", 0, 0, 0], ["Be", "3a", 0, 0, 0.4991], ["Se", "3a", 0, 0, 0.1293], ["Se", "3a", 0, 0, 0.6169]], "relaxed_in": "r²SCAN", "starting_structure": "a calculated one from the Alexandria database"}, "ground_state": {"method": "r²SCAN", "program": "dft", "energy_above_hull_meV_per_atom": 42, "band_gap_eV": 2.89, "magnetic_order": "none"}, "run_times": {"this_property": ["HSE06 single point with band energies (4 atoms, 108 k-points, bands at 1 k-point): 8 s on 16 vCPUs (AMD EPYC).", "r²SCAN+SOC single point with band energies (4 atoms, 108 k-points, with a search for the band edges over many further k-points): 9 s on 4 vCPUs (AMD EPYC).", "HSE06+SOC single point (4 atoms, 108 k-points): 25 s on 16 vCPUs (AMD EPYC).", "Together these used 9.4 vCPU-minutes."]}}